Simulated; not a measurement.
{"formula": "C8H5MnO3", "space_group": "P2_1/c", "property": "orbital make-up of the electronic states", "method": {"name": "r²SCAN+rVV10, with Löwdin's projections of the states", "program": "our DFT code", "known_error": "In our tests on 61 crystals, our DFT code and VASP agreed within 0.05 eV on a centre and 1 point on a share nine times in ten, but another choice of orbitals often changes a share by 10 to 60% of itself, and typically moves a centre by 0.1 eV, or by 0.3 for an early metal's d and 0.7 for a metal's p."}, "notes": ["Our DFT code projects the states on free atoms' orbitals, made orthogonal by Löwdin's method, and our own script averages over energy, so counts and shares are approximate.", "A shell's centre is the mean energy of the middle 80% of its filled states, over all its element's atoms, and its marks are the means around their 10% and 90% points. Its count includes its share of the bonds, so a formally empty shell has one too.", "What a shell has below the lowest energy that is counted, as in the 2s bands of N, O and F, is left out, so its count can be short.", "Energies are from the valence-band top, and states are counted down to −12 eV. A shell may have gaps between its marks, so its centre is a mean and needn't be a level. Weight in a distant band can pull a mark far out, and the centre too.", "The shares of the highest filled and the lowest empty state are means over any states that are degenerate with them. Those within 0.3 eV can differ, since a flatter band nearby can outweigh that state.", "The rest of the states lies in shells that aren't named, such as most elements' outer s, or in no orbital, as between the atoms. Most metals' empty p shells aren't projected on, so their neighbours' counts and shares take in part of that weight.", "The remaining notes are on the crystal's structure and ground state.", "In a crystal of molecules, the gap in r²SCAN+rVV10 was typically 35 to 45% narrower than by G₀W₀ in our tests."], "structure": {"cell": {"a": 10.563, "b": 6.785, "c": 11.801, "beta": 118.96}, "sites": [["Mn", "4e", 0.2348, 0.0051, 0.2064], ["H", "4e", 0.1479, 0.5984, 0.173], ["H", "4e", 0.1719, 0.7291, 0.4801], ["H", "4e", 0.3782, 0.7019, 0.3987], ["H", "4e", 0.4164, 0.5102, 0.5874], ["H", "4e", 0.4558, 0.055, 0.6551], ["C", "4e", 0.0741, 0.5178, 0.7173], ["C", "4e", 0.1625, 0.1923, 0.0868], ["C", "4e", 0.2356, 0.8083, 0.6841], ["C", "4e", 0.2477, 0.7157, 0.5822], ["C", "4e", 0.3069, 0.1783, 0.3337], ["C", "4e", 0.3566, 0.7521, 0.8036], ["C", "4e", 0.3775, 0.6009, 0.6388], ["C", "4e", 0.4446, 0.6242, 0.775], ["O", "4e", 0.0296, 0.0377, 0.7743], ["O", "4e", 0.1176, 0.1858, 0.5088], ["O", "4e", 0.3571, 0.2106, 0.9185]], "relaxed_in": "r²SCAN+rVV10", "starting_structure": "a measured one from the Crystallography Open Database"}, "values": {"filled_shells": {"Mn 3d": {"electrons_per_atom": 5.9, "centre_eV": -1.35, "lower_mark_eV": -5.6, "upper_mark_eV": -0.1}, "H 1s": {"electrons_per_atom": 0.7, "centre_eV": -6.35, "lower_mark_eV": -8.9, "upper_mark_eV": -4.2}, "C 2p": {"electrons_per_atom": 2.6, "centre_eV": -4.9, "lower_mark_eV": -8.6, "upper_mark_eV": -1.4}, "O 2p": {"electrons_per_atom": 4.4, "centre_eV": -5.77, "lower_mark_eV": -8.5, "upper_mark_eV": -2.6}}, "shares_within_0.3_eV_of_the_valence_band_top_percent": {"Mn 3d": 58, "C 2p": 22, "O 2p": 18, "the rest": 2}, "shares_within_0.3_eV_of_the_conduction_band_bottom_percent": {"C 2p": 40, "Mn 3d": 37, "O 2p": 8, "H 1s": 1, "the rest": 13}, "shares_of_the_highest_filled_state_percent": {"Mn 3d": 57, "C 2p": 24, "O 2p": 16, "the rest": 3}, "shares_of_the_lowest_empty_state_percent": {"C 2p": 39, "Mn 3d": 37, "O 2p": 7, "H 1s": 2, "the rest": 15}}, "ground_state": {"method": "r²SCAN+rVV10", "program": "our DFT code", "energy_above_hull_meV_per_atom": 308, "magnetic_order": "none"}, "notes_on_the_results": {"notes": ["The remaining notes are on the crystal's structure and ground state.", "Its volume ends 6% smaller than in the measured structure from which it began. The calculation leaves out thermal and zero-point expansion."]}, "run_times": {"this_property": ["Our DFT code, r²SCAN+rVV10 single point with density of states (68 atoms, 36 k-points, 288-point k-mesh for the density of states): 3.7 min on 16 vCPUs (Intel Xeon)."]}}